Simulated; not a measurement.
{"formula": "Ba3MgTaNbO9", "space_group": "P3m1", "property": "large polarons", "method": {"name": "r²SCAN, by Fröhlich's model and Feynman's solution of it, from the band masses, the Born charges and the vibrations at Γ", "program": "dft", "known_error": "In our tests on six simple semiconductors and halides, the electrons' coupling lay within 20% of the value that follows from measurements in five (listed by Devreese, arXiv:cond-mat/0004497) and was half of it in CuCl (whose measured phonon we took from memory), and holes, edges of d or f bands and compounds of Pb, Bi or Po weren't tested."}, "notes": ["Spin–orbit coupling is left out. Where an edge is made of the levels of Ta, other than s levels, it can change that carrier's mass severalfold, and the other values change with the mass.", "Masses are in electron masses, at the polar phonons' energy from each band edge, and α is the Fröhlich coupling. The model leaves out short-range forces, which can trap a carrier whatever its α.", "The remaining notes are on the crystal's structure and ground state.", "In a wide-gap oxide of Ti, V, Nb, Ta, Mo or W, the gap in r²SCAN is typically 0 to 15% below the measured edge of absorption, by our tests."], "structure": {"cell": {"a": 5.783, "c": 7.101}, "sites": [["Ba", "1a", 0, 0, 0], ["Ba", "1b", "1/3", "2/3", 0.3362], ["Ba", "1c", "2/3", "1/3", 0.667], ["Mg", "1a", 0, 0, 0.5028], ["Ta", "1b", "1/3", "2/3", 0.8237], ["Nb", "1c", "2/3", "1/3", 0.1797], ["O", "3d", 0.1718, 0.8282, 0.6748], ["O", "3d", 0.4993, 0.5007, 0.9996], ["O", "3d", 0.8282, 0.1718, 0.3249]], "relaxed_in": "r²SCAN", "starting_structure": "a calculated one from the Materials Project"}, "values": {"electron_frohlich_coupling": 2.75, "electron_polaron_binding_meV": 200, "electron_polaron_mass_m_e": 2.0, "hole_frohlich_coupling": 4.0, "hole_polaron_binding_meV": 297, "hole_polaron_mass_m_e": null, "mean_longitudinal_polar_phonon_meV": 70}, "ground_state": {"method": "r²SCAN", "program": "dft", "energy_above_hull_meV_per_atom": 0, "magnetic_order": "none"}, "notes_on_the_results": {"notes": ["ε∞ is 4.37 and ε₀ is 32.0, and 1/ε∞ − 1/ε₀, as a mean over directions, is 0.197. The longitudinal polar modes that screen most lie between 55 and 89 meV.", "Electrons, at Γ: the conductivity mass is 1.1, and α uses ⟨√m⟩² = 0.98. Summed over the polar modes, α is 2.75, and with a mean phonon of 70 meV the length √(ħ/2mω) is 7.5 Å. The polaron is bound by 200 meV, and its mass is 2.0.", "Holes, at A: the conductivity mass is 2.1, and α uses ⟨√m⟩² = 2.1, over 3 bands. Summed over the polar modes, α is 4.00, and with a mean phonon of 70 meV the length √(ħ/2mω) is 5.1 Å. The polaron is bound by 297 meV, and its mass is 5.5. The bands' mixing, which is left out, would make the polaron heavier. By direction and band, the masses run from about 0.91 to 38 or more, so one mass stands for them only roughly. So heavy a carrier, with so short a length, may really be a small polaron, which this model doesn't describe. Many carriers would lie further from the edge than the band was followed, so the conductivity mass and the polaron's mass are rough. The band is no ellipsoid, and by a rough estimate its warping could change the polaron's mass by over a fifth. So the polaron's mass counts as no value. At 0.77 Å⁻¹ from this edge the band is still within 0.05 eV of it, so these carriers' values are rough.", "Each band within 0.12 eV of an edge is calculated out to 0.4 Å⁻¹ from it, and interpolated smoothly between the calculated directions. The conductivity mass is from the carriers' mean squared speed in those bands, by Boltzmann's weights. Their kT is set to two fifths of the phonons' energy, so that a parabolic band's current would be carried at that energy.", "For the coupling and the range of masses, a band is taken as a parabola in each direction, which understates α and the polaron's mass where it flattens further out. Where it doesn't reach the phonons' energy, the parabola is fitted where it comes nearest to that, and is rough. In the coupling, a split-off band counts by its Boltzmann factor at 300 K, or is left out if it's over 0.04 eV away and flat in some direction. A polaron's mass is the conductivity mass times the factor that Feynman's whole solution gives for the ellipsoid that best fits its band."]}, "run_times": {"this_property": ["r²SCAN DFPT Γ-point phonons, permittivity and Born charges with their ground state (15 atoms, 4×4×4 k-mesh, further k-points of its own for the field's response): 3.1 min on 4 vCPUs (Intel Xeon Platinum 8259CL).", "r²SCAN single point with band energies, 2 runs (15 atoms, 4×4×4 k-mesh, bands at 56 k-points): 27 to 34 s each on 4 vCPUs (AMD EPYC).", "Together these used 16 vCPU-minutes."]}}